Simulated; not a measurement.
{"formula": "C10H11N3O", "space_group": "Cc", "property": "effective masses", "method": {"name": "r²SCAN+rVV10 without spin–orbit coupling or phonons, as the bare bands' conductivity masses, averaged over each edge's carriers at 300 K", "program": "The DFT code and BoltzTraP2 26.3.1"}, "notes": ["A carrier's mass is the harmonic mean over directions.", "The distance to the next band is the least at one k-point, among the states within 0.1 eV of the edge.", "The remaining notes are on the crystal's structure and ground state.", "In a crystal of molecules, the gap in r²SCAN+rVV10 was typically 35 to 45% narrower than by G₀W₀ in our tests."], "caution": "The crystal's structure or ground state is in some doubt; see the notes after the results.", "values": {"electron_mass_mₑ": 6.3, "electron_masses_by_direction_mₑ": {"at 8° from c": 2.6, "along b": 14, "at 8° from the normal to the bc plane": 33}, "electron_density_of_states_mass_mₑ": 7.8, "effective_density_of_conduction_states_at_300_K_per_cm3": 5.5e+20, "conduction_bottom_at": "Γ", "distance_to_the_next_conduction_band_eV": 0.0, "hole_mass_mₑ": 3.8, "hole_masses_by_direction_mₑ": {"at 14° from [101]": 1.6, "at 15° from [10−1]": 8.8, "along b": 20}, "hole_density_of_states_mass_mₑ": 4.5, "effective_density_of_valence_states_at_300_K_per_cm3": 2.4e+20, "valence_top_at": "Γ", "distance_to_the_next_valence_band_eV": 0.05}, "structure": {"cell": {"a": 8.799, "b": 12.635, "c": 8.866, "beta": 109.35}, "sites": [["C", "4a", 0, 0.0027, 0], ["C", "4a", 0.0105, 0.4071, 0.3796], ["C", "4a", 0.0986, 0.3822, 0.531], ["C", "4a", 0.1037, 0.0965, 0.067], ["C", "4a", 0.1395, 0.1736, 0.9715], ["C", "4a", 0.1714, 0.106, 0.2323], ["C", "4a", 0.2005, 0.4602, 0.6328], ["C", "4a", 0.2361, 0.2583, 0.0454], ["C", "4a", 0.262, 0.1951, 0.2948], ["C", "4a", 0.4115, 0.1675, 0.7577], ["H", "4a", 0.0157, 0.4884, 0.3408], ["H", "4a", 0.0986, 0.3023, 0.5766], ["H", "4a", 0.0957, 0.1681, 0.8423], ["H", "4a", 0.1503, 0.0456, 0.3094], ["H", "4a", 0.1988, 0.4605, 0.083], ["H", "4a", 0.2701, 0.3184, 0.9749], ["H", "4a", 0.31, 0.2074, 0.4231], ["H", "4a", 0.2888, 0.1374, 0.7017], ["H", "4a", 0.3731, 0.4062, 0.3005], ["H", "4a", 0.4069, 0.2464, 0.8059], ["H", "4a", 0.4637, 0.1746, 0.6615], ["O", "4a", 0.0167, 0.0815, 0.5733], ["N", "4a", 0.2934, 0.2709, 0.2041], ["N", "4a", 0.2951, 0.4378, 0.7751], ["N", "4a", 0.3895, 0.4806, 0.3534]], "relaxed_in": "r²SCAN+rVV10", "starting_structure": "a measured one from the Crystallography Open Database"}, "ground_state": {"method": "r²SCAN+rVV10", "program": "dft", "energy_above_hull_meV_per_atom": 244, "magnetic_order": "none"}, "notes_on_the_results": {"notes": ["The remaining notes are on the crystal's structure and ground state.", "Its volume ends 9% smaller and its cell's a ends 8% shorter than in the measured structure from which it began. The calculation leaves out thermal and zero-point expansion."], "on_the_method": {"known_error": "We have no test on crystals of molecules or on bands as narrow as its electrons' and holes', whose masses depend strongly on the functional, and whose real carriers often hop as small polarons."}}, "run_times": {"this_property": ["r²SCAN+rVV10 single point with band energies, 5 runs (50 atoms, 3×3×3 k-mesh): from 14 s (bands at 42 k-points) to 58 s (bands at 320 k-points) on 16 vCPUs (AMD EPYC), summing to 3.1 min.", "BoltzTraP2, band interpolation and Boltzmann transport (50 atoms, 4 bands, 341 irreducible k-points): 3 s on 4 vCPUs (Intel Xeon).", "Together these used 51 vCPU-minutes."]}}